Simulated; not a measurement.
{"formula": "KNiPS4", "space_group": "P4_2/mnm", "property": "phonon spectrum", "method": {"name": "harmonic phonons by finite displacements in r²SCAN+rVV10", "program": "The DFT code for the forces and phonopy 4.13 for the interpolation, with our own scripts for the force constants and sums", "known_error": "In our tests of r²SCAN on insulators without moments, the highest optical frequency at Γ, without any longitudinal shift, was typically 1.3% from the measured one (91 crystals) and the entropy at 298 K 1.2% (62), with nine in ten within about 6 and 4%, but one soft polar mode was 30% too low."}, "notes": ["The force constants are from frozen waves at 6 distinct wavevectors, on a superlattice that is at least 16 Å across.", "The LO–TO splitting is from Born charges and ε∞ found by perturbation theory with r²SCAN.", "The sums over the modes are given whether or not the crystal survives to each temperature, and leave out anharmonicity and thermal expansion.", "An instability between the calculated wavevectors could be missed, as could a weak one to a uniform strain.", "The Debye temperature is that of a Debye spectrum with the same mean frequency, and can lie far from the usual one, which rests on the sound waves.", "The dispersion's lines are in the reciprocal axes of the conventional cell, and run from Γ up to the wave that doubles the primitive cell. A point with * is interpolated, which is least sure for the lowest branches, and can make a real mode imaginary. At ζ = 0 the longitudinal modes have their shift for that direction.", "The remaining notes are on the crystal's structure and ground state.", "The gap in r²SCAN+rVV10 is typically 20 to 30% too narrow, by our tests."], "values": {"has_imaginary_modes": false, "highest_frequency_cm-1": 623, "optical_frequencies_at_gamma_cm-1": [35, 35, 50, 50, 60, 62, 67, 76, 76, 79, 79, 81, 81, 88, 88, 89, 100, 100, 106, 106, 108, 121, 121, 123, 123, 125, 137, 157, 157, 158, 162, 164, 164, 169, 169, 171, 173, 204, 207, 207, 207, 214, 216, 248, 249, 249, 251, 266, 266, 274, 274, 291, 291, 314, 315, 331, 334, 348, 348, 355, 355, 360, 360, 366, 366, 424, 424, 434, 435, 552, 553, 558, 558, 560, 560, 567, 572, 596, 596, 606, 619], "frequencies_at_zone_boundary_cm-1": {"Z": [18, 18, 23, 23, 45, 45, 57, 57, 62, 62, 68, 68, 84, 84, 84, 84, 86, 86, 96, 96, 100, 100, 113, 113, 115, 115, 123, 123, 134, 134, 158, 158, 164, 164, 167, 167, 169, 169, 169, 169, 205, 205, 207, 207, 215, 215, 249, 249, 250, 250, 266, 266, 274, 274, 291, 291, 315, 315, 332, 332, 348, 348, 355, 355, 360, 360, 366, 366, 424, 424, 434, 434, 553, 553, 556, 556, 563, 563, 572, 572, 596, 596, 612, 612], "A": [26, 26, 33, 33, 34, 34, 44, 44, 68, 68, 77, 77, 80, 80, 81, 81, 92, 92, 95, 95, 101, 101, 111, 111, 118, 118, 124, 124, 137, 137, 162, 162, 163, 163, 163, 163, 163, 163, 173, 173, 207, 207, 207, 207, 214, 214, 250, 250, 250, 250, 266, 266, 275, 275, 285, 285, 313, 313, 331, 331, 348, 348, 355, 355, 364, 364, 372, 372, 424, 424, 434, 434, 548, 548, 556, 556, 566, 566, 571, 571, 593, 593, 620, 620], "R": [28, 28, 39, 39, 44, 44, 56, 56, 81, 81, 83, 83, 85, 85, 88, 88, 95, 95, 104, 104, 107, 107, 110, 110, 118, 118, 118, 118, 126, 126, 136, 136, 147, 147, 148, 148, 163, 163, 165, 165, 218, 218, 218, 218, 243, 243, 243, 243, 250, 250, 252, 252, 276, 276, 289, 289, 317, 317, 329, 329, 347, 347, 356, 356, 361, 361, 370, 370, 429, 429, 429, 429, 551, 551, 556, 556, 564, 564, 570, 570, 609, 609, 610, 610], "M": [31, 31, 34, 34, 44, 44, 45, 45, 46, 46, 68, 68, 78, 78, 91, 91, 92, 92, 106, 106, 107, 107, 107, 107, 118, 118, 126, 126, 130, 130, 162, 162, 163, 163, 163, 163, 163, 163, 173, 173, 207, 207, 207, 207, 214, 214, 250, 250, 250, 250, 266, 266, 275, 275, 285, 285, 314, 314, 332, 332, 347, 347, 355, 355, 364, 364, 372, 372, 424, 424, 434, 434, 548, 548, 558, 558, 563, 563, 570, 570, 593, 593, 623, 623], "X": [32, 32, 32, 32, 46, 46, 53, 53, 72, 72, 79, 79, 90, 90, 97, 97, 100, 100, 105, 105, 106, 106, 111, 111, 114, 114, 118, 118, 131, 131, 133, 133, 148, 148, 148, 148, 158, 158, 167, 167, 218, 218, 218, 218, 243, 243, 243, 243, 249, 249, 254, 254, 276, 276, 289, 289, 317, 317, 329, 329, 347, 347, 356, 356, 361, 361, 370, 370, 429, 429, 430, 430, 551, 551, 558, 558, 562, 562, 570, 570, 603, 603, 618, 618]}, "dispersion_cm-1": {"(ζ, 0, 0)": {"ζ = 0": [0, 0, 0, 35, 35, 50, 50, 60, 62, 67, 76, 76, 79, 79, 81, 81, 88, 88, 89, 100, 105, 106, 108, 109, 121, 121, 123, 123, 125, 137, 157, 157, 158, 162, 164, 164, 169, 169, 171, 173, 204, 207, 207, 207, 214, 216, 248, 249, 249, 251, 266, 274, 274, 279, 291, 291, 314, 315, 331, 334, 348, 348, 355, 356, 360, 360, 366, 368, 424, 424, 434, 435, 552, 553, 558, 558, 560, 562, 567, 572, 596, 606, 618, 619], "ζ = 1/4*": [14, 23, 29, 47, 48, 51, 57, 58, 59, 60, 70, 77, 78, 81, 82, 90, 92, 95, 100, 101, 104, 107, 109, 112, 114, 118, 125, 128, 128, 134, 148, 148, 154, 155, 157, 158, 158, 159, 164, 171, 211, 212, 213, 213, 229, 231, 245, 246, 247, 248, 263, 271, 275, 275, 290, 290, 315, 316, 330, 332, 347, 348, 355, 356, 361, 361, 368, 369, 425, 425, 433, 433, 552, 552, 558, 558, 561, 562, 568, 571, 599, 605, 618, 619], "ζ = 1/2": [32, 32, 32, 32, 46, 46, 53, 53, 72, 72, 79, 79, 90, 90, 97, 97, 100, 100, 105, 105, 106, 106, 111, 111, 114, 114, 118, 118, 131, 131, 133, 133, 148, 148, 148, 148, 158, 158, 167, 167, 218, 218, 218, 218, 243, 243, 243, 243, 249, 249, 254, 254, 276, 276, 289, 289, 317, 317, 329, 329, 347, 347, 356, 356, 361, 361, 370, 370, 429, 429, 430, 430, 551, 551, 558, 558, 562, 562, 570, 570, 603, 603, 618, 618]}, "(ζ, ζ, 0)": {"ζ = 0": [0, 0, 0, 35, 35, 50, 50, 60, 62, 67, 76, 76, 79, 79, 81, 81, 88, 88, 89, 100, 105, 106, 108, 109, 121, 121, 123, 123, 125, 137, 157, 157, 158, 162, 164, 164, 169, 169, 171, 173, 204, 207, 207, 207, 214, 216, 248, 249, 249, 251, 266, 274, 274, 279, 291, 291, 314, 315, 331, 334, 348, 348, 355, 356, 360, 360, 366, 368, 424, 424, 434, 435, 552, 553, 558, 558, 560, 562, 567, 572, 596, 606, 618, 619], "ζ = 1/4*": [15, 21, 36, 36, 43, 48, 49, 55, 55, 70, 75, 75, 80, 83, 92, 95, 96, 99, 102, 102, 103, 110, 111, 112, 113, 116, 117, 126, 126, 134, 135, 147, 147, 159, 160, 160, 163, 166, 169, 171, 207, 207, 214, 218, 218, 243, 244, 249, 250, 250, 256, 266, 274, 276, 288, 289, 314, 318, 329, 332, 347, 347, 355, 356, 362, 362, 369, 370, 424, 429, 429, 435, 550, 551, 558, 558, 562, 563, 569, 571, 595, 602, 620, 622], "ζ = 1/2": [31, 31, 34, 34, 44, 44, 45, 45, 46, 46, 68, 68, 78, 78, 91, 91, 92, 92, 106, 106, 107, 107, 107, 107, 118, 118, 126, 126, 130, 130, 162, 162, 163, 163, 163, 163, 163, 163, 173, 173, 207, 207, 207, 207, 214, 214, 250, 250, 250, 250, 266, 266, 275, 275, 285, 285, 314, 314, 332, 332, 347, 347, 355, 355, 364, 364, 372, 372, 424, 424, 434, 434, 548, 548, 558, 558, 563, 563, 570, 570, 593, 593, 623, 623]}, "(0, 0, ζ)": {"ζ = 0": [0, 0, 0, 35, 35, 50, 50, 60, 62, 67, 76, 76, 79, 79, 81, 83, 88, 88, 89, 100, 100, 106, 106, 109, 121, 121, 123, 125, 132, 137, 157, 157, 158, 162, 164, 164, 169, 169, 173, 174, 204, 207, 207, 207, 214, 216, 248, 249, 249, 253, 266, 266, 274, 274, 291, 291, 314, 315, 331, 334, 348, 348, 355, 355, 360, 360, 366, 366, 424, 424, 434, 435, 552, 553, 558, 558, 560, 560, 572, 573, 596, 596, 606, 619], "ζ = 1/4*": [10, 10, 25, 30, 30, 53, 53, 57, 62, 64, 72, 72, 81, 81, 83, 86, 87, 87, 87, 101, 101, 105, 108, 108, 119, 119, 123, 124, 133, 136, 158, 158, 161, 164, 164, 165, 169, 169, 171, 173, 205, 206, 207, 207, 214, 215, 248, 249, 249, 252, 266, 266, 274, 274, 291, 291, 314, 315, 331, 333, 348, 348, 355, 355, 360, 360, 366, 366, 424, 424, 434, 435, 552, 553, 556, 556, 562, 562, 572, 572, 596, 596, 607, 617], "ζ = 1/2": [18, 18, 23, 23, 45, 45, 57, 57, 62, 62, 68, 68, 84, 84, 84, 84, 86, 86, 96, 96, 100, 100, 113, 113, 115, 115, 123, 123, 134, 134, 158, 158, 164, 164, 167, 167, 169, 169, 169, 169, 205, 205, 207, 207, 215, 215, 249, 249, 250, 250, 266, 266, 274, 274, 291, 291, 315, 315, 332, 332, 348, 348, 355, 355, 360, 360, 366, 366, 424, 424, 434, 434, 553, 553, 556, 556, 563, 563, 572, 572, 596, 596, 612, 612]}}, "density_of_states": {"bin_width_cm-1": 40, "percent_of_modes": [4, 10, 17, 11, 6, 7, 10, 5, 7, 5, 5, 0, 0, 5, 6, 3]}, "mean_frequency_cm-1": 248, "mean_frequency_by_element_cm-1": {"K": 103, "Ni": 211, "P": 414, "S": 252}, "debye_temperature_of_the_mean_frequency_K": 476, "widest_gap_cm-1": 113, "branch_groups": [{"branches": 40, "range_cm-1": [0, 174], "kinetic_energy_percent": {"S": 48, "K": 30, "Ni": 17}}, {"branches": 14, "range_cm-1": [204, 279], "kinetic_energy_percent": {"S": 77, "P": 17}}, {"branches": 2, "range_cm-1": [285, 291], "kinetic_energy_percent": {"S": 98}}, {"branches": 2, "range_cm-1": [313, 318], "kinetic_energy_percent": {"S": 97}}, {"branches": 2, "range_cm-1": [329, 334], "kinetic_energy_percent": {"S": 96}}, {"branches": 2, "range_cm-1": [347, 348], "kinetic_energy_percent": {"S": 50, "Ni": 50}}, {"branches": 6, "range_cm-1": [355, 372], "kinetic_energy_percent": {"Ni": 58, "S": 41}}, {"branches": 4, "range_cm-1": [424, 435], "kinetic_energy_percent": {"S": 100}}, {"branches": 8, "range_cm-1": [548, 573], "kinetic_energy_percent": {"P": 59, "S": 40}}, {"branches": 4, "range_cm-1": [593, 623], "kinetic_energy_percent": {"P": 61, "S": 38}}], "zero_point_energy_meV_per_atom": 46.1, "vibrational_free_energy_meV_per_atom": {"50 K": 45, "100 K": 41, "200 K": 24, "298 K": -2, "600 K": -122, "1000 K": -339}, "vibrational_entropy_J_per_K_mol_atoms": {"50 K": 4.2, "100 K": 10.7, "200 K": 21.5, "298 K": 29.6, "600 K": 45.6, "1000 K": 58.0}, "isochoric_heat_capacity_J_per_K_mol_atoms": {"50 K": 6.5, "100 K": 12.4, "200 K": 18.7, "298 K": 21.4, "600 K": 23.9, "1000 K": 24.6}, "isochoric_specific_heat_at_298_K_J_per_g_K": 0.584, "mean_on_site_force_constant_N_per_m": {"K": 27, "Ni": 211, "P": 391, "S": 165}, "rms_displacement_along_one_axis_at_298_K_Å": {"K": 0.194, "Ni": 0.146, "P": 0.154, "S": 0.168}, "rms_displacement_along_one_axis_at_0_K_Å": {"K": 0.071, "Ni": 0.05, "P": 0.054, "S": 0.062}, "rms_displacement_by_axis_at_298_K_Å": {"K": {"c": 0.169, "perpendicular to c": 0.205}, "Ni": {"c": 0.148, "perpendicular to c": 0.145}, "P": {"c": 0.149, "perpendicular to c": 0.156}, "S": {"c": 0.166, "perpendicular to c": 0.169}}}, "structure": {"cell": {"a": 8.243, "c": 10.558}, "sites": [["K", "4d", 0, 0.5, 0.25], ["Ni", "2a", 0, 0, 0], ["Ni", "2b", 0, 0, 0.5], ["P", "4f", 0.2495, 0.2495, 0], ["S", "8i", 0.2337, 0.4969, 0], ["S", "8j", 0.1354, 0.1354, 0.1463]], "relaxed_in": "r²SCAN+rVV10", "starting_structure": "a calculated one from the Materials Project"}, "ground_state": {"method": "r²SCAN+rVV10", "program": "dft", "energy_above_hull_meV_per_atom": 19, "magnetic_order": "none"}, "notes_on_the_results": {"notes": ["The optical frequencies at Γ are without the shift of the longitudinal modes, which takes none above the highest.", "The zone's boundary is listed only where a wave doubles the cell. The softest mode there has 47% of its kinetic energy on S, 21% on K, 20% on Ni and 11% on P, and moves the atoms mostly perpendicular to c. K moves furthest."]}, "run_times": {"this_property": ["r²SCAN+rVV10 single point (28 atoms, 32 k-points): 31 s on 4 vCPUs (AMD EPYC).", "r²SCAN+rVV10 single point, 60 runs: from 15 s (28 atoms, 32 k-points) to 46 s (56 atoms, 16 k-points) on 16 vCPUs (AMD EPYC), summing to 31 min.", "r²SCAN DFPT permittivity and Born charges with their ground state (28 atoms, 36 k-points, further k-points of its own for the field's response): 36 s on 16 vCPUs (AMD EPYC).", "phonopy, phonon spectrum and thermal properties from given force constants (28 atoms): 5 s on 4 vCPUs (Intel Xeon).", "phonopy, phonon density of states from given force constants (28 atoms): 1 s on 4 vCPUs (Intel Xeon).", "phonopy, phonon dispersion from given force constants (28 atoms): 2 s on 4 vCPUs (Intel Xeon).", "Together these used 8.4 vCPU-hours."]}}